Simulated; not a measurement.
{"formula": "Ca2CuZn", "space_group": "P4/mmm", "property": "relaxed structure and formation energy", "method": {"name": "r²SCAN", "program": "dft", "known_error": "On alloys and other crystals with few anions or none in our tests, it missed measured formation enthalpies by 0.05 eV per atom and volumes by 1.5% on average. Its competing phases and elements may have used any of our builds. Put on one zero, their energies agreed within 0.13 meV per atom in nine of ten, but about one magnetic run in fifty ended in another state."}, "notes": ["A learned potential took the relaxation's first steps, and DFT finished it. No distortion of lower symmetry was looked for, except any that an order of spins or orbitals brings, so the crystal may be unstable against one.", "The hull is built from a list of measured and predicted phases of these elements, in the same method. Most of those were relaxed by a learned potential and then loosely by DFT, which in a few left the potential's cell as it was.", "In our tests the cohesive energies of 22 transition metals missed by 0.4 eV per atom on average, and a compound carries its elements' errors in proportion.", "The states at the Fermi level are averaged over about 0.1 eV.", "The formation energy is relative to fcc Ca, fcc Cu and hcp Zn."], "structure": {"cell": {"a": 3.584, "c": 7.225}, "sites": [["Ca", "2g", 0, 0, 0.2428], ["Cu", "1c", 0.5, 0.5, 0], ["Zn", "1d", 0.5, 0.5, 0.5]], "relaxed_in": "r²SCAN", "before_relaxation": {"source": "a calculated one from the Alexandria database", "space_group": "P4/mmm", "cell": {"a": 3.613, "c": 7.283}, "sites": [["Ca", "2g", 0, 0, 0.2431], ["Cu", "1c", 0.5, 0.5, 0], ["Zn", "1d", 0.5, 0.5, 0.5]]}}, "values": {"formation_energy_eV_per_atom": -0.099, "energy_above_hull_meV_per_atom": 81, "cohesive_energy_eV_per_atom": 2.48, "band_gap_eV": 0.0, "states_at_fermi_level_per_eV_per_atom": 0.74, "unenhanced_sommerfeld_coefficient_mJ_per_K2_per_mol_of_atoms": 1.75, "density_g_per_cm3": 3.74, "volume_Å3_per_atom": 23.2, "magnetic_order": "none", "dimensions_of_bonding": 3, "is_polar": false, "nearest_neighbours_Å": {"Ca–Cu": 3.08, "Ca–Zn": 3.14}, "neighbours": {"Ca": "4 Cu at 3.08 Å, 4 Zn at 3.14 Å and 5 Ca (1 at 3.51 and 4 at 3.58 Å)", "Cu": "8 Ca at 3.08 Å [cube]", "Zn": "8 Ca at 3.14 Å"}, "shortest_distances_of_other_pairs_Å": {"Cu–Cu": 3.58, "Zn–Zn": 3.58, "Cu–Zn": 3.61}, "lowest_mixture_of_other_formulas": [{"formula": "Ca3Cu2Zn2", "space_group": "Pbcm", "share_of_atoms": 0.583, "formation_energy_eV_per_atom": -0.201, "structure_is_by_analogy": true}, {"formula": "Ca2Cu", "space_group": "Pnma", "share_of_atoms": 0.25, "formation_energy_eV_per_atom": -0.084, "structure_is_from": "the Materials Project"}, {"formula": "CaZn", "space_group": "Pnma", "share_of_atoms": 0.167, "formation_energy_eV_per_atom": -0.252, "structure_is_by_analogy": true}], "energy_above_that_mixture_meV_per_atom": 81}, "notes_on_the_results": {"notes": ["Another structure of this formula, one from OQMD in space group Amm2, lies 76 meV per atom below the crystal. That structure has a formation energy of −0.175 eV per atom and 25.0 Å³ per atom, and is listed with 4 atoms in its primitive cell. On its own mesh of k-points, that structure's gap is zero in r²SCAN.", "No lower state came from starting with parallel spins."]}, "run_times": {"relaxation_and_ground_state": ["The learned potential PET-MAD, first guess at the structure, which DFT may not use (4 atoms): 10 s on 4 vCPUs (AMD EPYC).", "r²SCAN single point, 4 runs (4 atoms): from 5 s (384 k-points, light settings) to 8 s (384 k-points, spin-polarised, light settings) on 4 vCPUs (Intel Xeon), summing to 29 s.", "r²SCAN relaxation (4 atoms, 432 k-points, 4 steps): 10 s on 4 vCPUs (Intel Xeon).", "r²SCAN relaxation (4 atoms, 2,366 k-points, 4 steps): 10 s on 16 vCPUs (Intel Xeon).", "r²SCAN single point with band energies (4 atoms, 486 k-points, bands at 234 k-points): 18 s on 4 vCPUs (Intel Xeon).", "Together these used 7.1 vCPU-minutes."]}}